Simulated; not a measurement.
{"formula": "C5H10CuO6", "space_group": "P2_1", "property": "effective masses", "method": {"name": "r²SCAN+rVV10 without spin–orbit coupling or phonons, as the bare bands' conductivity masses, averaged over each edge's carriers at 300 K", "program": "The DFT code and BoltzTraP2 26.3.1", "known_error": "We have no test on magnets or on bands as narrow as its electrons' and holes', whose masses depend strongly on the functional, and whose real carriers often hop as small polarons."}, "notes": ["The layers lie in the ab plane.", "A carrier's mass is the harmonic mean over directions.", "The distance to the next band is the least at one k-point, among the states within 0.1 eV of the edge.", "A density-of-states mass is that of one band with both spins which would hold as many carriers.", "The moments are held in their order, which a real crystal may have lost at 300 K. Another order, even of nearly the same energy, can halve or double a heavy mass.", "Values are capped at 50 mₑ. A heavier mass is only rough, and the interpolation's noise can make it far too light.", "Coordinates of k are in the reciprocal axes of the conventional cell.", "The remaining notes are on the crystal's structure and ground state.", "r²SCAN binds monovalent Cu in oxides too weakly against divalent Cu and the metal, by about 0.1 eV for each Cu atom in our test against measurement. So it makes Cu₂O unstable against CuO and Cu, though the real one is stable.", "Without a U, the gap in r²SCAN+rVV10 of a compound with moments on an open d shell can be several times too narrow.", "r²SCAN+rVV10 can choose the wrong magnetic order, or give one to a crystal that really has none."], "caution": "Some of these results are doubtful; see the notes after them.", "structure": {"cell": {"a": 7.053, "b": 5.501, "c": 9.532, "beta": 102.99}, "sites": [["Cu", "2a", 0.2146, -0.0165, 0.3969], ["H", "2a", -0.0247, 0.6783, 0.9037], ["H", "2a", 0.0605, 0.6845, 0.1395], ["H", "2a", 0.2333, 0.162, 0.0828], ["H", "2a", 0.1947, 0.5189, 0.2498], ["H", "2a", 0.2255, 0.2055, 0.793], ["H", "2a", 0.2877, 0.22, 0.6239], ["H", "2a", 0.2642, 0.8301, 0.9391], ["H", "2a", 0.3661, 0.5638, 0.8824], ["H", "2a", 0.4745, 0.1983, 0.7818], ["H", "2a", 0.488, 0.3251, 0.0648], ["C", "2a", 0.1172, 0.7786, 0.6445], ["C", "2a", 0.3201, 0.8591, 0.7268], ["C", "2a", 0.3272, 0.1396, 0.7309], ["C", "2a", 0.3684, 0.7613, 0.8799], ["C", "2a", 0.4667, 0.7715, 0.6403], ["O", "2a", 0.0147, 0.6564, 0.7129], ["O", "2a", 0.0557, 0.8337, 0.5146], ["O", "2a", 0.1057, 0.2082, 0.028], ["O", "2a", 0.1657, 0.6875, 0.2263], ["O", "2a", 0.3825, 0.1619, 0.2916], ["O", "2a", 0.4387, 0.8138, 0.5077]], "relaxed_in": "r²SCAN+rVV10", "starting_structure": "a measured one from the Crystallography Open Database"}, "values": {"electron_mass_mₑ": 6.9, "electron_masses_by_direction_mₑ": {"along a": 2.4, "along b": "over 50", "normal to the ab plane": "over 50"}, "electron_mass_within_layers_mₑ": 4.6, "electron_density_of_states_mass_mₑ": 9.1, "effective_density_of_conduction_states_at_300_K_per_cm3": 6.8e+20, "conduction_bottom_at": "zone-boundary point k = (0.5, 0, −0.5)", "distance_to_the_next_conduction_band_of_its_spin_eV": 0.0, "distance_to_the_conduction_bottom_of_the_other_spin_eV": 2.38, "hole_mass_mₑ": 4.7, "hole_masses_by_direction_mₑ": {"along a": 1.6, "along b": 47, "normal to the ab plane": "over 50"}, "hole_mass_within_layers_mₑ": 3.1, "hole_density_of_states_mass_mₑ": 7.7, "effective_density_of_valence_states_at_300_K_per_cm3": 5.3e+20, "valence_top_at": "near k = (0, 0.2, 0)", "distance_to_the_next_valence_band_of_its_spin_eV": 0.0, "distance_to_the_valence_top_of_the_other_spin_eV": 0.22}, "ground_state": {"method": "r²SCAN+rVV10", "program": "dft", "energy_above_hull_meV_per_atom": 119, "magnetic_order": "ferromagnetic", "kind_of_order_is_decided_in_this_method": false}, "notes_on_the_results": {"notes": ["Electrons, whose edge lies at the zone-boundary point k = (0.5, 0, −0.5): 2.41 mₑ along a, 52 along b and 6000 normal to the ab plane, with a harmonic mean of 6.90. Within the layers the mass runs from 2.41 mₑ along a to 52 along b, with a harmonic mean of 4.60. Their density-of-states mass, that of one band with both spins which would hold as many carriers as all their valleys do, is 9.06 mₑ. At the edge's own wavevector, the next band of its spin lies 0.02 eV higher. Among the states within 0.1 eV of the edge, that vertical distance falls to zero. The other spin's edge lies about 2.38 eV higher.", "Holes, whose edge lies at a point near k = (0, 0.2, 0): 1.61 mₑ along a, 46.9 along b and 1800 normal to the ab plane, with a harmonic mean of 4.67. Within the layers the mass runs from 1.61 mₑ along a to 46.9 along b, with a harmonic mean of 3.11. Their density-of-states mass, that of one band with both spins which would hold as many carriers as all their valleys do, is 7.67 mₑ. At the edge's own wavevector, the next band of its spin lies 0.04 eV lower. Among the states within 0.1 eV of the edge, that vertical distance falls to zero. The other spin's edge lies about 0.22 eV lower.", "HSE06 puts the valence top at Γ, so the holes' masses may differ from these.", "The gap of these bands, 1.77 eV, is well under HSE06's, 4.09, but HSE06 can overstate the gaps of such compounds, so either may be the nearer.", "The remaining notes are on the crystal's structure and ground state.", "Its volume ends 5% smaller than in the measured structure from which it began. The calculation leaves out thermal and zero-point expansion.", "The magnetic order is undecided, since the lowest states are too close to rank with confidence."]}, "run_times": {"this_property": ["r²SCAN+rVV10 single point with band energies, 6 runs (44 atoms, 120 k-points, spin-polarised): from 37 s (bands at 1 k-point) to 2.8 min (bands at 320 k-points) on 16 vCPUs (AMD EPYC), summing to 12 min.", "BoltzTraP2, band interpolation and Boltzmann transport (44 atoms, 6 bands, 481 irreducible k-points): 6 s on 4 vCPUs (AMD EPYC).", "Together these used 3.2 vCPU-hours."]}}